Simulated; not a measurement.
{"formula": "Na3LiTh2Se6", "space_group": "C2/m", "property": "effective masses", "method": {"name": "r²SCAN+rVV10 without spin–orbit coupling or phonons, as the bare bands' conductivity masses, averaged over each edge's carriers at 300 K", "program": "The DFT code and BoltzTraP2 26.3.1", "known_error": "We have no test on the bands of thorium, whose masses depend strongly on the functional."}, "notes": ["A carrier's mass is the harmonic mean over directions.", "The distance to the next band is the least at one k-point, among the states within 0.1 eV of the edge.", "In reality an actinide's 5f bands are much changed by spin–orbit coupling and by correlation, which are left out, so the figures for any edge that is made of them are only a rough guide.", "Coordinates of k are in the reciprocal axes of the conventional cell.", "The remaining notes are on the crystal's structure and ground state.", "The gap in r²SCAN+rVV10 is typically 20 to 30% too narrow, by our tests."], "caution": "Some of these results are doubtful; see the notes after them.", "values": {"electron_mass_mₑ": 0.85, "electron_masses_by_direction_mₑ": {"along [101]": 0.68, "along b": 0.77, "along [10−1]": 1.4}, "electron_density_of_states_mass_mₑ": 1.3, "effective_density_of_conduction_states_at_300_K_per_cm3": 3.7e+19, "conduction_bottom_at": "zone-boundary point k = (0, 1, 0)", "distance_to_the_next_conduction_band_eV": 0.21, "hole_mass_mₑ": 2.4, "hole_masses_by_direction_mₑ": {"at 15° from the normal to the bc plane": 2.2, "along b": 2.2, "at 15° from c": 2.8}, "hole_density_of_states_mass_mₑ": 4.7, "effective_density_of_valence_states_at_300_K_per_cm3": 2.6e+20, "valence_top_at": "zone-boundary point k = (0, 1, 0)", "distance_to_the_next_valence_band_eV": 0.0}, "structure": {"cell": {"a": 7.294, "b": 12.621, "c": 7.254, "beta": 109.54}, "sites": [["Na", "2a", 0, 0, 0], ["Na", "4g", 0, 0.3368, 0], ["Li", "2d", 0, 0.5, 0.5], ["Th", "4h", 0, 0.1671, 0.5], ["Se", "4i", 0.2407, 0, 0.7367], ["Se", "8j", 0.2478, 0.3311, 0.7362]], "relaxed_in": "r²SCAN+rVV10", "starting_structure": "a calculated one from the Alexandria database"}, "ground_state": {"method": "r²SCAN+rVV10", "program": "dft", "energy_above_hull_meV_per_atom": 9, "magnetic_order": "none"}, "notes_on_the_results": {"notes": ["With spin–orbit coupling the valence top is at Γ, so the holes' masses may differ from these."]}, "run_times": {"this_property": ["r²SCAN+rVV10 single point with band energies, 6 runs (12 atoms, 36 k-points): from 9 s (bands at 79 k-points) to 32 s (bands at 288 k-points) on 16 vCPUs (AMD EPYC), summing to 1.9 min.", "BoltzTraP2, band interpolation and Boltzmann transport (12 atoms, 9 bands, 657 irreducible k-points): 34 s on 4 vCPUs (AMD EPYC).", "Together these used 33 vCPU-minutes."]}}